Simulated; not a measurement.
{"formula": "TiP2Se6", "space_group": "R3", "property": "second-order optical susceptibility", "method": {"name": "r²SCAN perturbation theory to third order, for the electrons at low frequency with the ions held, on the structure from r²SCAN+rVV10", "program": "The DFT code, with our own scripts for the figures over directions", "known_error": "In our tests on CdTe, ZnGeP₂, GaAs and ZnO, whose gaps in r²SCAN are under 1.5 eV, the largest entries were 1.2, 1.2, 1.35 and 3.2 times those measured with infrared light (ZnO's by Zu et al., arXiv:2304.14532), and a smaller entry was far rougher."}, "notes": ["The response has local fields but no excitons, and keeps r²SCAN's own gap, which is about 1.4 eV on its k-mesh, though a mesh can miss the band edges.", "d is half of χ⁽²⁾, in Voigt's notation with x along a and z along c. Symmetry, and Kleinman's at low frequency, gives the entries that aren't listed, and all change sign in the inverted crystal.", "A powder's d is Kurtz and Perry's root mean square over orientations, which ignores phase matching. The largest d is a size, without its sign.", "The remaining notes are on the crystal's structure and ground state.", "The gap in r²SCAN+rVV10 is typically 20 to 30% too narrow, by our tests."], "structure": {"cell": {"a": 6.348, "c": 19.896}, "sites": [["Ti", "3a", 0, 0, 0], ["P", "3a", 0, 0, 0.2775], ["P", "3a", 0, 0, 0.3873], ["Se", "9b", 0.0178, 0.3722, 0.7506], ["Se", "9b", 0.0202, 0.6453, 0.5817]], "relaxed_in": "r²SCAN+rVV10", "starting_structure": "a calculated one from the Alexandria database"}, "values": {"powder_d_pm_per_V": 10.0, "largest_d_with_pump_and_harmonic_polarised_alike_pm_per_V": 14.3, "light_polarised_for_that_d": "along c", "d_pm_per_V": {"d33": 14.3, "d22": 11.8, "d31": -1.23, "d11": 1.15}, "refractive_indices_for_light_polarised": {"across c": 3.218, "along c": 2.488}, "miller_ratio_pm_per_V": 0.02}, "ground_state": {"method": "r²SCAN+rVV10", "program": "dft", "energy_above_hull_meV_per_atom": 0, "magnetic_order": "none"}, "notes_on_the_results": {"notes": ["Miller's ratio is the powder's d over the cube of the mean linear susceptibility. The run bounds its own numerical error at 0.20 pm/V in an entry of d."]}, "run_times": {"this_property": ["r²SCAN DFPT Raman tensors and χ⁽²⁾ with their ground state (9 atoms, 4×4×4 k-mesh, further k-points of its own for the field's response): 90 s on 16 vCPUs (AMD EPYC)."]}}